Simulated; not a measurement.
{"material": "amorphous Ti₆₄B₃₀W₆", "family": "amorphous metals", "design": {"base": "Ti", "second": "W", "second_percent": 6, "third": "B", "third_percent": 30, "fourth": null, "fourth_percent": 0}, "nominal_atomic_percent": {"B": 30.0, "Ti": 64.0, "W": 6.0}, "method": "The learned potential PET-MAD-S 1.6 cooled 6 melts of about 100 atoms (starting temperature 2900 to 3200 K) at 79 to 88 K/ps, with its pressure corrected to DFT's, to 45% of their starting temperature, and then to 300 K in a few ps. r²SCAN then relaxed each glass's atoms and volume at 0 K. So fast a quench leaves more disorder than a real glass has, and the composition may really crystallise or unmix. VASP then calculated the cells in r²SCAN at one k-point, without spin. A cell counts as relaxed if no force is over 0.15 eV/Å. For the moduli, our DFT code relaxed the atoms of each cell further, to a tolerance of 0.01 eV/Å, in r²SCAN at one k-point, at VASP's volume and with spin treated as in VASP. In the cells that gave moduli, no atom moved by more than 0.04 Å. Our DFT code then relaxed the atoms again under each of six strains, at ±1%. A cell gives no moduli if an atom then moves by over 0.15 Å. The cells that stay elastic may be stiffer than the others. A standard error from two or three cells can be far too small. One k-point is coarse for a metal, so a finer mesh could move the moduli either way. The moduli are Voigt's averages, an upper bound. Neighbours are counted within the mean of their solid-angle shells (but within 0.4 Å of the sum of their covalent radii for a pair of B or P with B, Si, P or Ge), and their means are over the atoms. The mean bond length averages each kind of bond's median. In the list of neighbours alone, the pairs of Ti with any metal are instead counted up to the first minimum in each pair's radial distribution function, pooled over our metallic glasses: 3.84 Å for Ti–Ti and 3.86 Å for Ti–W. Those minima are broad, and cutoffs that were 0.1 Å shorter would lower the count around Ti by 2%. The longest of those pairs needn't touch. The solid-angle shells leave out a large atom's furthest neighbours, so the mean coordination number is under this list's average of 13.1, and the mean bond length is shorter than it would be over this list's pairs. Counts up to those minima weren't in the check against measurements. The formation energy is from the elements' crystals and molecules, whose runs had their own cutoff and k-meshes, with no correction.", "check_against_measurements": {"summary": "Against measurements on amorphous metals, this method's mean error, and its root-mean-square error in a change, were: density 3% high and 9% (31 cases); Young's modulus 9% low and 17% (58 cases, and 2 with no value). Over amorphous materials of all sorts, they were 1% high and 2% for 50 bond lengths, and 1% high and 13% for 53 coordination numbers. No formation energy or thermal conductivity was compared. Magnetisations were compared almost only for alloys rich in Fe, Co and Ni. The spins start parallel, so a dilute alloy can keep a moment here and really be no ferromagnet, as Co₄₅Y₅₅ did, with 0.12 T. Moduli for which DFT relaxed the atoms under strain, as here, weren't compared with measurements. In those that were, a learned potential proposed how the atoms shift, which relaxes them less fully, and so gives stiffer values. So this record's method is probably further below measured moduli, on average, than that comparison shows.", "properties": {"density": {"bar": "missed, with an error in a change of 9%, against a bar of 5.5% and 80% for predicting no change", "least_change_taken_as_resolved": "10%"}, "Young's modulus": {"bar": "unchecked", "least_change_taken_as_resolved": "22%"}}}, "density_g_per_cm3": {"mean": 5.519, "standard_error": 0.008, "cells": 6}, "youngs_modulus_gpa": {"mean": 157.763, "standard_error": 5.31, "cells": 3}, "mean_coordination": {"mean": 11.657, "standard_error": 0.028, "cells": 6}, "mean_bond_length_angstrom": {"mean": 2.665, "standard_error": 0.002, "cells": 6}, "formation_energy_ev_per_atom": {"mean": -0.266, "standard_error": 0.002, "cells": 6}, "reuss_lower_bound_on_youngs_modulus_gpa": 152.725, "neighbours": {"B": {"B": {"number": 0.911, "median_distance_angstrom": 1.777}, "Ti": {"number": 7.033, "median_distance_angstrom": 2.393}, "W": {"number": 0.783, "median_distance_angstrom": 2.306}}, "Ti": {"B": {"number": 3.297, "median_distance_angstrom": 2.393}, "Ti": {"number": 10.766, "median_distance_angstrom": 2.964}, "W": {"number": 0.945, "median_distance_angstrom": 2.921}}, "W": {"B": {"number": 3.917, "median_distance_angstrom": 2.306}, "Ti": {"number": 10.083, "median_distance_angstrom": 2.921}, "W": {"number": 0.722, "median_distance_angstrom": 2.923}}}, "notes_on_the_results": {"remarks": ["Cell 3 gave no elastic constants. An atom moved by over 0.15 Å under a strain of 1%, which doesn't count as elastic.", "Cell 4 gave no elastic constants. An atom moved by over 0.15 Å under a strain of 1%, which doesn't count as elastic.", "Cell 6 gave no elastic constants. An atom moved by over 0.15 Å under a strain of 1%, which doesn't count as elastic."]}, "run_times": ["tight r²SCAN relaxation in our DFT code, 6 runs (100 atoms): 23 to 99 s each on 16 vCPUs (AMD EPYC, Intel Xeon).", "r²SCAN relaxations in our DFT code at a strain of each sign, 25 runs (100 atoms): 38 to 122 s each on 16 vCPUs (AMD EPYC, Intel Xeon)."]}